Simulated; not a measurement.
{"formula": "Gd6FeCl10", "space_group": "P-1", "property": "Bader charges", "method": {"name": "r²SCAN+rVV10, with Bader's analysis of the density", "program": "our DFT code", "known_error": "In our tests on over 100 crystals, our DFT code's and VASP's mean charges of an element differed by 0.01 e in the median, and by about 0.3 e at most, in perchlorates, where our DFT code's match a calculation with all the electrons."}, "notes": ["Sites are numbered by element in the order of the structure's list, and are given only where an element's atoms differ by 0.05 e or more.", "A Bader charge is not an oxidation state: in a salt it's usually smaller, and in an alloy it also counts how the atoms share the space.", "Our own script averages the atoms' charges, and gives any maximum of the density on a bond between two like atoms of a non-metal or metalloid to those atoms.", "The remaining notes are on the crystal's structure and ground state.", "Without a U, the gap in r²SCAN+rVV10 of a compound with moments on an open d shell can be several times too narrow.", "r²SCAN+rVV10 can choose the wrong magnetic order, or give one to a crystal that really has none.", "r²SCAN puts the magnetic metals Cr, Fe and Co too low in energy beside many of their compounds, so this crystal's energy above the hull may be too high."], "values": {"mean_charges_e": {"Gd": 1.64, "Fe": -2.13, "Cl": -0.77}, "charges_of_unlike_sites_e": {"Gd1": 1.62, "Gd2": 1.58, "Gd3": 1.71, "Cl1": -0.77, "Cl2": -0.77, "Cl3": -0.77, "Cl4": -0.74, "Cl5": -0.8}, "mean_basin_volumes_Å3": {"Gd": 18.5, "Fe": 26.5, "Cl": 32.2}}, "structure": {"cell": {"a": 7.101, "b": 8.722, "c": 8.688, "alpha": 110.16, "beta": 97.35, "gamma": 107.43}, "sites": [["Gd", "2i", 0.0206, 0.6939, 0.8977], ["Gd", "2i", 0.1285, 0.0477, 0.7542], ["Gd", "2i", 0.3866, 0.1567, 0.2036], ["Fe", "1a", 0, 0, 0], ["Cl", "2i", 0.0954, 0.3723, 0.8309], ["Cl", "2i", 0.1857, 0.7294, 0.6334], ["Cl", "2i", 0.2598, 0.0812, 0.4622], ["Cl", "2i", 0.3743, 0.4774, 0.287], ["Cl", "2i", 0.4479, 0.8245, 0.0782]], "relaxed_in": "r²SCAN+rVV10", "starting_structure": "a guess, made by putting other elements into another crystal's structure, and relaxing or resizing it with learned potentials"}, "ground_state": {"method": "r²SCAN+rVV10", "program": "our DFT code", "energy_above_hull_meV_per_atom": 3, "magnetic_order": "antiferromagnetic"}, "run_times": {"this_property": ["Our DFT code, r²SCAN+rVV10 single point with Bader charges (34 atoms, 60 k-points, spin-polarised): 4.0 min on 16 vCPUs (Intel Xeon)."]}}